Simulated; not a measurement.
{"formula": "Y3ScO6", "space_group": "Ia-3", "property": "thermal expansion", "method": {"name": "the quasi-harmonic approximation to first order (Grüneisen's relation), by finite displacements in r²SCAN", "program": "The DFT code for the forces and stresses, with our own scripts for the phonons and their sums", "known_error": "In our test of r²SCAN on 31 insulators without moments, mostly simple and all bonded in three dimensions, the mean coefficient near 300 K was typically 9% from the measured one, and nine in ten were within 20%."}, "notes": ["The phonons are frozen waves at one special wavevector, in a supercell of 80 atoms, with the crystal pulled and pushed by up to 0.8%.", "The modes and the stiffness are kept as at 0 K, so above 300 K a real crystal's coefficient usually rises further than these do.", "The full quasi-harmonic approximation, which lets the crystal soften as it swells and here, as a simplification, takes each frequency as a straight line in the strain, tends to overshoot in insulators.", "In our test, a finer set of wavevectors typically moved the Grüneisen parameter of a group of modes by under 0.1, but by up to 0.4, and its mean frequency by up to 6%.", "The listed modes are at the volume of 0 K, and their Grüneisen parameters are for pressure from all sides. A single mode's is less sure than a group's, above all at a low frequency.", "Left out are defects, melting and other changes of phase, and any anharmonicity beyond the modes' shift with strain.", "A mean coefficient is over the directions, and at one temperature unless a range is named. The bulk moduli are Reuss's bound. Those at 0 and 300 K are the static lattice's at those temperatures' volumes, so they have only the softening that comes from swelling. The modes are grouped by frequency, and their Grüneisen parameters are weighted by heat capacity. Those, the thermal pressures and any compliances are at the volume of 0 K with zero-point motion, and the mean coefficient is the thermal pressure over three times the modulus there.", "The remaining notes are on the crystal's structure and ground state.", "The gap in r²SCAN is typically 20 to 30% too narrow, by our tests."], "caution": "The crystal's structure or ground state is in some doubt; see the notes after the results.", "values": {"mean_linear_expansion_at_300_K_1e-6_per_K": 7.3, "mean_linear_expansion_by_temperature_1e-6_per_K": {"100 K": 2.4, "200 K": 5.8, "300 K": 7.3, "400 K": 8.0, "500 K": 8.4, "700 K": 8.8, "1000 K": 9.0, "1300 K": 9.0}, "mean_linear_expansion_from_300_to_1000_K_1e-6_per_K": 8.6, "fully_quasi_harmonic_expansion_at_300_K_1e-6_per_K": 7.6, "mean_gruneisen_parameter_at_300_K": 1.41, "mean_frequency_by_third_of_the_modes_cm-1": {"lowest": 172, "middle": 320, "highest": 493}, "gruneisen_parameter_by_third_of_the_modes": {"lowest": 1.2, "middle": 1.8, "highest": 1.3}, "part_of_mean_expansion_by_third_of_the_modes_1e-6_per_K": {"lowest": 2.4, "middle": 3.1, "highest": 1.8}, "thermal_pressure_at_300_K_MPa_per_K": 3.3, "zero_point_swelling_percent_of_volume": 0.66, "volume_at_300_K_Å3_per_atom": 14.29, "density_at_300_K_g_per_cm3": 4.74, "static_bulk_modulus_GPa": 154, "bulk_modulus_at_0_K_GPa": 150, "bulk_modulus_at_300_K_GPa": 148, "heat_capacity_at_constant_pressure_at_300_K_J_per_K_mol_atoms": 20.2, "specific_heat_at_300_K_J_per_g_K": 0.495, "calculated_wavevectors": [{"at": "H", "modes_as_cm-1_and_gruneisen_parameter": [[101, 0.0], [101, 0.0], [104, -0.1], [104, -0.1], [104, -0.1], [118, 1.0], [118, 1.0], [124, 0.8], [124, 0.8], [124, 0.8], [124, 0.8], [129, 1.0], [145, 0.8], [145, 0.8], [145, 0.8], [149, 0.1], [149, 0.1], [149, 0.1], [156, 0.8], [156, 0.8], [184, 1.21], [184, 1.21], [184, 1.21], [192, 1.82], [192, 1.82], [192, 1.82], [197, 1.1], [197, 1.1], [197, 1.1], [205, 2.59], [207, 0.85], [225, 2.42], [225, 2.42], [225, 2.42], [246, 0.99], [246, 0.99], [246, 0.99], [257, 3.93], [257, 3.93], [258, 3.76], [258, 3.76], [258, 3.76], [260, 2.47], [260, 2.47], [260, 2.47], [268, 1.09], [268, 1.09], [288, 1.86], [293, 1.8], [293, 1.8], [293, 1.8], [301, 1.39], [301, 1.39], [305, 1.96], [305, 1.96], [305, 1.96], [314, 1.52], [314, 1.52], [314, 1.52], [323, 1.13], [324, 2.08], [324, 2.08], [338, 1.85], [338, 1.85], [338, 1.85], [344, 1.27], [344, 1.27], [344, 1.27], [348, 1.16], [348, 1.16], [350, 1.6], [350, 1.6], [350, 1.6], [364, 1.93], [364, 1.93], [364, 1.93], [374, 1.15], [374, 1.15], [378, 1.4], [378, 1.4], [378, 1.4], [382, 1.11], [398, 1.78], [409, 1.33], [409, 1.33], [409, 1.33], [418, 1.6], [418, 0.9], [424, 1.46], [424, 1.46], [424, 1.46], [445, 1.75], [445, 1.75], [449, 0.72], [449, 0.72], [449, 0.72], [473, 1.53], [473, 1.53], [473, 1.53], [476, 1.47], [476, 1.47], [476, 1.47], [487, 1.57], [487, 1.57], [517, 0.96], [517, 0.96], [517, 0.96], [561, 1.4], [565, 1.25], [565, 1.25], [565, 1.25], [570, 1.25], [570, 1.25], [570, 1.25], [603, 1.09], [603, 1.09], [603, 1.09], [616, 1.32], [616, 1.32], [616, 1.32]]}]}, "structure": {"cell": {"a": 10.421}, "sites": [["Y", "24d", 0.2856, 0, 0.25], ["Sc", "8a", 0, 0, 0], ["O", "48e", 0.0921, 0.1357, 0.6277]], "relaxed_in": "r²SCAN", "starting_structure": "an ordered model of a disordered alloy, made by putting other elements into a structure from the Materials Project or the Crystallography Open Database and relaxing it with the learned potential PET-OMat"}, "ground_state": {"method": "r²SCAN", "program": "dft", "energy_above_hull_meV_per_atom": 29, "magnetic_order": "none"}, "notes_on_the_results": {"notes": ["The wavevectors were chosen by the learned potentials PET-OMAD and PET-MAD, which give 7.4 and 7.5 × 10⁻⁶/K for the mean coefficient, on structures that the potentials relaxed and DFT didn't. In our tests on smaller cells such a set typically missed a denser one's mean coefficient by 1%, and one time in ten by 4%.", "Modes with a negative Grüneisen parameter cancel under 1% of what the rest adds to the mean coefficient.", "In DFT the crystal has no imaginary mode at the wavevectors that were calculated for these numbers, near the volume that zero-point motion gives it. It is stable throughout the zone in the learned potentials PET-OMAD, PET-MAD and PET-OMat, on structures that the potentials relaxed and DFT didn't.", "A separate calculation of its harmonic spectrum, by frozen waves, found no imaginary mode at its own wavevectors.", "The remaining notes are on the crystal's structure and ground state.", "The crystal lies 29 meV per atom above another structure of this formula, one built by analogy with a form of Ho₃ScO₆, in space group R-3."]}, "run_times": {"this_property": ["The learned potential PET-OMAD, relaxation, and quasi-harmonic phonons in supercells (40-atom unit cell): 1.9 min on 16 vCPUs (AMD EPYC).", "The learned potential PET-MAD, relaxation, and quasi-harmonic phonons in supercells (40-atom unit cell): 2.3 min on 16 vCPUs (Intel Xeon).", "The learned potential PET-OMat, relaxation, and quasi-harmonic phonons in supercells (40-atom unit cell): 93 s on 16 vCPUs (Intel Xeon).", "r²SCAN single point, 14 runs (40 atoms, 4×4×4 k-mesh): 25 to 36 s each on 4 vCPUs (AMD EPYC), summing to 6.8 min.", "r²SCAN single point, 12 runs (80 atoms, 12 k-points): 35 to 68 s each on 16 vCPUs (AMD EPYC), summing to 9.1 min.", "Together these used 4.4 vCPU-hours."]}}